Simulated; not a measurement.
{"property": "XPS core-level shifts at a defect", "host": "zinc-blende BAs", "formula": "BAs", "space_group": "F-43m", "defect": "Si on a site of As next to a vacancy of B", "symbol": "Si_As–v_B(-2)", "charge": -2, "series": ["Core-level shifts of the host's atoms around a guest on a site of As next to a vacancy of B in zinc-blende BAs"], "method": "Every value is calculated by DFT, and not measured, in the plane-wave PAW program VASP 6.6.1. The cell has 216 sites, on a lattice from r²SCAN in our DFT code, with one mean-value k-point, a cutoff of 320 eV and the PAW files As_GW, B_GW and Si_GW. The start is the lowest state of this charge in an earlier search of many sites, shapes and spins, in r²SCAN and HSE06. Its relaxation is in the meta-GGA r²SCAN, as a closed shell. That state's bonds, charges and core levels are used to choose at most three atoms, within 5.5 Å of the defect. On that structure, r²SCAN, the screened hybrid HSE06 and the GGA PBEsol give each one's binding energy as the difference of two total energies (ΔSCF), without and with a whole core hole. Its electron leaves the cell, the valence electrons relax, and the atoms and the other core electrons are held. The hole has no spin, and there is no spin–orbit coupling. Such an energy holds a constant of the PAW file, so only its shift is given, from a reference in the same supercell. Our own code aligns each cell with the perfect one by its far atoms' core levels, and takes out the potential of a charged defect's images, as Kumagai and Oba's point charges (Phys. Rev. B 89, 195205) in the crystal's calculated static permittivity. The warm-ups start from neutral atoms' density, which in a charged cell draws a harmless warning from VASP's mixer (BRMIX).", "definitions": "A positive shift is to a higher binding energy. It's that between two peaks of one sample, with one Fermi level, in the limit of few defects. A defect that moves the Fermi level also moves all the peaks together, which isn't counted. A charged defect's own potential is counted, with no screening by free carriers or by a nearby defect of the other sign. The initial-state part is from the Kohn–Sham core level in the ground state, and the screening part is the rest, which is negative where the electrons screen the hole better than at the reference. The final state is the one that an SCF with a closed shell reached, and there are no satellites, widths or intensities. Few atoms lie beside a dilute defect, so a shift doesn't show that its peak could be seen. A small v is a vacancy.", "lab_check": "This method missed its lab check, whose mark was a mean miss of 25%. On 36 shifts of a host's atom with one or two known bonds changed, r²SCAN's mean miss was 0.63 eV, or 56% of the measured shifts' mean size (59% in HSE06 and 52% in PBEsol). Of the 34 that were measured at 0.3 eV or more, it gave 33 the right sign and 1 almost no shift, but it gave the smaller shift of Si–H in silicon the wrong sign. All are lines of O, C, Si, Ge or As, so no metal's line was checked, and none was measured at a lone defect in a bulk crystal. They are of the same bond at a surface, at an interface or in a film, where its strain, screening and charge differ. Our shift was too large in 13 of the 14 where our defect was charged (mostly O–H), and too small in 15 of the 22 where it was neutral. On 6 shifts between two forms of a guest, mostly in heavily doped or implanted samples, r²SCAN's mean miss was 2.55 eV (89%), with every sign right. Most of that miss is from two shifts in SiO₂ between forms of opposite charge, which it made about 2.5 times too large.", "known_error": "In our tests in r²SCAN, a cell about twice as large moved 35 shifts at 16 charged defects by a mean 0.02 eV (1.5% of their mean size) and at most 0.08, and 12 shifts at 6 neutral ones by a mean 0.04 eV (6%) and at most 0.15, at a deep defect in silicon. A cutoff of 600 eV with harder PAW files for the light elements moved 20 shifts by a mean 0.01 eV (0.7%). Like atoms' core levels in the perfect cells differ by up to 0.04 eV, and mostly by under 0.01, so a shift of under 0.1 eV means little. Searching 61 defects again, with three times the random moves, found a lower state at 7 of their 183 stable charges (4%).", "notes": ["With one k-point, atoms that should be alike beside a deep defect in silicon can differ in their places and shifts, and the most shifted of them is the one given. This host has shown the same error.", "In our tests on a few gas molecules, the frozen core of this PAW file for Si made Si 2p shifts about 10% larger than all-electron ΔSCF's in PySCF with bonds to F or Cl, and about 20% with bonds to O.", "In our test on one pair of gas molecules, the frozen core of this PAW file for B made the B 1s shift 7% larger than all-electron ΔSCF's in PySCF.", "This PAW file for As freezes the shallow 3d shell that holds the hole, which can put its shifts off, above all beside O or F. "], "lines": [{"line": "Si 2p", "atom": "Si1", "which": "the defect's own Si", "neighbours_in_r²SCAN": "3 B at 2.02 to 2.03 Å", "against": "the line of Si_B(+1) in the same crystal", "no_value": {"r²SCAN": "With the core hole, the far atoms feel about half of the usual charge or less, by a rough test of ours. So unless a filled defect level is only polarised, the valence band may have given the defect much of an electron, leaving a hole spread over the cell, whose energy this cell can't give."}}, {"line": "B 1s", "atom": "B5", "which": "the B whose bonds the defect changes most, or one of several such, which is on or near a site of its own, 2.0 Å from the nearest part of the defect", "neighbours_in_r²SCAN": "1 Si at 2.02 Å and 3 As at 2.07 to 2.10 Å", "against": "the line of B in the perfect crystal", "shift_eV": {"r²SCAN": -1.2, "HSE06": -1.19, "PBEsol": -1.16}, "agreement_between_methods": "The three methods agree on the sign. They span 0.04 eV, or 3% of their mean size.", "parts_in_r²SCAN_eV": {"initial_state": -1.22, "screening": 0.02}, "alignment_and_images_included_in_r²SCAN_eV": -0.6, "reference_sites_in_r²SCAN": [{"neighbours": "4 As at 2.07 Å"}]}, {"line": "As 3d", "atom": "As4", "which": "the As whose bonds the defect changes most, or one of several such, which is on or near a site of its own, 2.0 Å from the nearest part of the defect", "neighbours_in_r²SCAN": "3 B at 2.06 to 2.10 Å", "against": "the line of As in the perfect crystal", "shift_eV": {"r²SCAN": -2.04, "HSE06": -2.05, "PBEsol": -1.93}, "agreement_between_methods": "The three methods agree on the sign. They span 0.12 eV, or 6% of their mean size.", "parts_in_r²SCAN_eV": {"initial_state": -1.93, "screening": -0.11}, "alignment_and_images_included_in_r²SCAN_eV": -0.6, "reference_sites_in_r²SCAN": [{"neighbours": "4 B at 2.07 Å"}]}], "structure_in_r²SCAN": {"shape": "One Si lies on a 4-fold site of As, with 3 B at 2.02 to 2.03 Å. A 4-fold site of B is empty, 2.05 Å from the Si.", "largest_force_eV_per_Å": 0.03, "triplet_above_the_closed_shell_at_this_structure_and_k_point_eV": 0.84, "nearest_and_most_shifted_atoms": {"columns": "atom, x, y and z (Å from the defect's middle), and initial-state shift (eV; As 3d, B 1s and Si 2p) from its own site in the perfect crystal, or for one of the defect's own atoms from its reference", "rows": ["Si1 0.595 0.595 0.586 -1.86", "As2 -1.702 0.640 -1.683 -1.83", "As3 0.640 -1.703 -1.684 -1.84", "As4 -1.712 -1.713 0.626 -1.93", "B5 1.745 1.745 -0.614 -1.22", "B6 -0.625 1.735 1.739 -1.17", "B7 1.735 -0.626 1.738 -1.17", "B8 -2.935 -0.549 -2.923 -0.66", "B9 -0.548 -2.937 -2.924 -0.66", "B10 -2.948 -2.949 -0.538 -0.75", "As11 2.963 2.962 0.587 -0.50", "As12 0.581 2.957 2.964 -0.47", "As13 2.956 0.580 2.963 -0.47", "As14 0.597 2.993 -1.799 -0.75", "As15 2.993 0.596 -1.799 -0.75", "As16 -1.810 2.995 0.605 -0.75", "B17 1.827 -3.002 -0.614 -1.00", "B18 -3.001 1.826 -0.614 -1.00"]}, "references": {"Si_B(+1)": "One Si lies on a 4-fold site of B, with 4 As at 2.28 Å."}, "primitive_cell_Å": ["2.3922 -2.3922 0.0000", "-2.3922 0.0000 -2.3922", "2.3922 2.3922 0.0000"], "supercell_matrix": [[-3, 0, 3], [-3, 0, -3], [-3, -6, -3]], "nearest_image_Å": 14.4}, "run_times": ["r²SCAN relaxation in VASP, with core levels and a triplet's single point, 2 runs (215 to 216 atoms): 427 to 589 s each on 16 vCPUs (AMD EPYC).", "r²SCAN relaxation of the perfect cell in VASP, with core levels (216 atoms): 388 s on 16 vCPUs (AMD EPYC).", "r²SCAN single point in VASP, and its Bader charges in critic2 (216 atoms): 219 s on 16 vCPUs (Intel Xeon).", "r²SCAN single points without a core hole and with each, in VASP, from a semilocal warm-up, 4 runs (215 to 216 atoms): 342 to 560 s each on 16 vCPUs (AMD EPYC, Intel Xeon).", "HSE06 single point without a core hole, in VASP, from a semilocal warm-up, 2 runs (215 to 216 atoms): 762 to 890 s each on 16 vCPUs (AMD EPYC, Intel Xeon).", "HSE06 single point with a core hole, in VASP, from a semilocal warm-up, 4 runs (215 to 216 atoms): 546 to 917 s each on 16 vCPUs (AMD EPYC, Intel Xeon).", "PBEsol single points without a core hole and with each, in VASP, from a semilocal warm-up, 3 runs (215 to 216 atoms): 157 to 252 s each on 16 vCPUs (AMD EPYC, Intel Xeon).", "PBEsol single point without a core hole, in VASP, from a semilocal warm-up (216 atoms): 89 s on 16 vCPUs (AMD EPYC)."]}